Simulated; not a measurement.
{"subject": "Diffusion of one P adatom on Nb(100)", "series": ["Adatoms on Nb(100), in which the adatom changes", "P adatoms on metals' bcc (100) faces, in which the substrate's metal changes"], "substrate": "The cell has Nb₉₆ and one adatom, in 13.17 × 13.17 Å at 90°, and is 23.7 Å high. It was cut from the bcc crystal (a = 3.294 Å in r²SCAN+rVV10), and its lowest 32 atoms are held. The clean slab was relaxed in each semilocal method, also from one random shake, which found nothing lower by over 0.02 eV. No other reconstruction was tried, whatever the real face does.", "method": {"r²SCAN+rVV10": "Plane-wave PAW in the DFT code, with a cutoff of 450 eV (the middle of a smooth one), 3 × 3 k-points centred on Γ, Gaussian smearing of 0.15 eV extrapolated to zero, and a dipole correction. Sites and saddles were run without spin, unless a test of each found a lower magnetic state. Each site and saddle is converged to 0.03 eV/Å on DFT's own forces, and each saddle's DFT curvature along its path is negative or nearly zero, unless a doubt says otherwise. Forces had an SCF tolerance of 1e-6 eV an atom, which is looser than the default. Each energy had the default, and the program's search for lower electronic states.", "PBEsol": "Converged in the same way at its own lattice constant (-0.7%), with a cutoff of 420 eV. Its points began at r²SCAN+rVV10's, and it had no search of its own for other sites or paths.", "RPBE": "Converged in the same way at its own lattice constant (+1.1%), with a cutoff of 420 eV. Its points began at r²SCAN+rVV10's, and it had no search of its own for other sites or paths.", "search": "The learned potential PET-MAD-S v1.6.0 and then PET-OMAD-S v1.0.0, corrected to this case's 12 r²SCAN+rVV10 points, proposed the structures. From 5 unlike places it found 1 site and traced 2 paths between sites. Exchange with the surface's atoms isn't covered. Every energy here is DFT's, but which sites a saddle joins, and the stability of each point in other directions, rest on that corrected potential.", "left_out": "The energies have no zero-point or thermal part, and no spin–orbit coupling. The cell is neutral, and the surface has no defects but those named."}, "known_errors": ["Against 87 measured barriers on flat faces, mostly of metals, r²SCAN+rVV10's median error is 26% (0.08 eV), more often too high than too low, which misses our mark of 20%. Between cases that share an adatom or a substrate and differ by over 0.1 eV, it has the right order in 169 of 186 pairs, with a mean error of 47% of the mean difference. The measurements have errors too, and those of different laboratories sometimes differ severalfold. On the 67 that all three have, the median errors are 25% in r²SCAN+rVV10, 26% in PBEsol and 19% in RPBE.", "Against 26 measured adsorption energies of metal atoms, nearly all on metals, r²SCAN+rVV10's median error is 26% (0.53 eV; always guessing the measured median gives 15%), and it binds too strongly in 21. That misses our mark of 10%.", "A harder search from other starts, begun on another potential, was made for 24 random cases of this sort. It changed none of 31 barriers by over 0.03 eV, and 2 more had a value in only one of the searches. Rearranged structures are only met by chance, and it met one over 0.1 eV below the usual search's lowest in 1 of those cases. In one its lowest site was 1.6 eV (20%) higher.", "In 15 random cases on flat metals, two more layers with a finer k-mesh and more vacuum changed barriers by a mean of 0.01 eV (2% of their mean size) and at most 0.03 eV, and adsorption energies by a mean of 0.04 eV (1% or less of their mean size) and at most 0.14 eV. In 1 case the larger cell gave no barrier. In one more the two cells' lowest sites were unlike structures, 2.8 eV apart.", "In 11 random cases on flat metals, a wider cell changed barriers by a mean of 0.01 eV (3% of their mean size) and at most 0.07 eV, and adsorption energies by a mean of 0.04 eV (1% of their mean size) and at most 0.11 eV. In one more the two cells' lowest sites were unlike structures, 1.1 eV apart."], "meanings": "An adsorption energy is from the clean slab and the free atom, and is negative where the atom binds. A barrier for hopping is the highest saddle on the lowest route that was found from the adatom's lowest site to a copy of it, less that site's energy. A structure counts as rearranged, and not as a site, if an atom of the slab has left its place, or if the adatom lies over 2 Å below where it would touch the slab from above (by covalent radii).", "doubts": ["Some of these results are doubtful; see the notes after them."], "energies_eV": {"barrier for hopping, in the easiest direction": {"r²SCAN+rVV10": 2.158, "PBEsol": 2.058, "RPBE": 2.018}, "adsorption energy": {"r²SCAN+rVV10": -7.374, "PBEsol": -7.556, "RPBE": -6.614}}, "agreement_between_methods": ["The barrier for hopping spans 0.140 eV among these 3 methods, or 7% of their mean size.", "The adsorption energy spans 0.942 eV among these 3 methods, or 13% of their mean size.", "They agree on the sign of each energy that more than one of them gives."], "rates_per_second": {"about": "At 25, 100, 250 and 400 °C, for crossing one copy of that saddle from the site that its barrier counts from, by transition-state theory with no tunnelling or recrossing. Every method takes r²SCAN+rVV10's prefactors, which treat the adatom alone, on a held slab, as a quantum harmonic oscillator. The prefactors haven't been checked against measurements, and an error of 0.1 eV in a barrier changes a rate 49-fold at 25 °C and 5.6-fold at 400 °C.", "hopping, in the easiest direction": {"prefactor": "7.7e12, 7.6e12, 7.5e12, 7.5e12 (from vibrations of 8.5, 8.5 and 8.7 THz at the site, and 7.2 and 11.8 THz across the saddle)", "r²SCAN+rVV10": "2.6e-24, 5.4e-17, 1.2e-8, 5.2e-4", "PBEsol": "1.3e-22, 1.2e-15, 1.1e-7, 2.9e-3", "RPBE": "5.9e-22, 4.2e-15, 2.7e-7, 5.8e-3", "fastest_over_slowest": "2.3e2, 78, 22, 11"}}, "routes_in_r²SCAN+rVV10": {"barrier for hopping, in the easiest direction": "Routes of this height span the whole plane. On the corrected potential one of them has 1 move, of 3.3 Å, and advances by (0.0, 3.3) Å."}, "sites_and_saddles_in_r²SCAN+rVV10": {"lowest site": {"place": "a fourfold hollow", "nearest_neighbours_A": "4 Nb at 2.54, 1 Nb at 2.67", "height_over_the_clean_slab's_outermost_atom_A": 1.17, "most_displaced_atom_of_the_slab": "Nb, by 0.11 Å", "adatom's_Bader_charge_e": -1.38, "adatom's_Hirshfeld_moment_muB": 0.0, "change_in_the_work_function_eV": 0.11, "atoms_around_the_adatom_A": "P 0.00 0.00 0.00; Nb -1.63 -1.63 -1.06; Nb 1.63 -1.63 -1.06; Nb -1.63 1.63 -1.06; Nb 1.63 1.63 -1.06; Nb 0.00 0.00 -2.67; Nb 0.00 -3.29 -2.60; Nb 3.29 0.00 -2.60; Nb -3.29 0.00 -2.60; Nb 0.00 3.29 -2.60"}, "saddle of the hop": {"energy_over_the_lowest_site_eV": 2.158, "place": "a bridge", "nearest_neighbours_A": "2 Nb at 2.39, 2 Nb at 2.71", "height_over_the_clean_slab's_outermost_atom_A": 0.92, "most_displaced_atom_of_the_slab": "Nb, by 0.68 Å", "adatom's_Bader_charge_e": -1.25, "adatom's_Hirshfeld_moment_muB": 0.01, "cell's_moment_muB": 2.24, "change_in_the_work_function_eV": 0.21, "adatom's_rough_share_of_the_motion_along_the_path": 0.69, "atoms_around_the_adatom_A": "P 0.00 0.00 0.00; Nb 0.00 2.29 -0.68; Nb 0.00 -2.29 -0.68; Nb -1.57 0.00 -2.20; Nb 1.57 0.00 -2.20; Nb -3.19 1.66 -0.93; Nb 3.19 1.66 -0.93; Nb -3.19 -1.67 -0.93; Nb 3.19 -1.67 -0.93"}}, "clean_surface": {"work_function_eV": {"r²SCAN+rVV10": 3.64, "PBEsol": 3.66, "RPBE": 3.39}, "top_layer's_d_band_centre_from_the_Fermi_level_eV": {"r²SCAN+rVV10": {"Nb": 0.66}}}, "free_atom": {"moment_muB": {"r²SCAN+rVV10": 3.0, "PBEsol": 3.0, "RPBE": 3.0}}, "notes_on_the_results": {"doubts": ["For the saddle of the hop, the program warned in r²SCAN+rVV10 that it couldn't confirm the electronic state as the lowest."]}, "run_times": ["r²SCAN+rVV10 relaxation of a bulk metal in the DFT code (1 atoms): 10 s on 8 vCPUs (AMD EPYC).", "r²SCAN+rVV10 relaxation of a clean slab (96 atoms): 1,505 s on 16 vCPUs (AMD EPYC).", "search for sites and paths on the learned potential PET-MAD-S v1.6.0 (97 atoms): 92 s on 8 vCPUs (Intel Xeon).", "r²SCAN+rVV10 single points that steer the search in the DFT code, 2 runs (97 atoms): 16 to 20 s each on one H100.", "search for sites and paths on the learned potential PET-OMAD-S v1.0.0, corrected to the DFT points so far, 3 runs (97 atoms): 59 to 267 s each on 8 vCPUs (AMD EPYC, Intel Xeon).", "r²SCAN+rVV10 points that settle a minimum, and its search for lower states, in the DFT code (97 atoms): 91 s on one H100.", "r²SCAN+rVV10 points that settle a saddle, and its search for lower states, in the DFT code (97 atoms): 266 s on one H100.", "r²SCAN+rVV10 single point of a clean slab, with the search for lower states, in the DFT code (96 atoms): 2,869 s on 16 vCPUs (Intel Xeon).", "r²SCAN+rVV10 states of a free atom in the DFT code (1 atoms): 36 s on 8 vCPUs (AMD EPYC).", "r²SCAN+rVV10 single points for the adatom's vibrations in the DFT code, 2 runs (97 atoms): 29 to 68 s each on one H100.", "PBEsol relaxation of a bulk metal in the DFT code (1 atoms): 8 s on 8 vCPUs (AMD EPYC).", "PBEsol relaxation of a clean slab, 2 runs (96 atoms): 76 to 498 s each on 16 vCPUs (Intel Xeon).", "PBEsol single point of a clean slab, with the search for lower states, in the DFT code (96 atoms): 527 s on 16 vCPUs (Intel Xeon).", "PBEsol states of a free atom in the DFT code (1 atoms): 12 s on 8 vCPUs (AMD EPYC).", "PBEsol points that settle a minimum, and its search for lower states, in the DFT code (97 atoms): 26 s on one H100.", "PBEsol points that settle a saddle, and its search for lower states, in the DFT code (97 atoms): 40 s on one H100.", "RPBE relaxation of a bulk metal in the DFT code (1 atoms): 8 s on 8 vCPUs (AMD EPYC).", "RPBE relaxation of a clean slab, 2 runs (96 atoms): 34 to 669 s each on 16 vCPUs (AMD EPYC).", "RPBE single point of a clean slab, with the search for lower states, in the DFT code (96 atoms): 440 s on 16 vCPUs (AMD EPYC).", "RPBE states of a free atom in the DFT code (1 atoms): 13 s on 8 vCPUs (AMD EPYC).", "RPBE points that settle a minimum, and its search for lower states, in the DFT code (97 atoms): 28 s on one H100.", "RPBE points that settle a saddle, and its search for lower states, in the DFT code (97 atoms): 41 s on one H100."]}